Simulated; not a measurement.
{"formula": "Ho3Cu3Sb4", "space_group": "I-43d", "property": "electric field gradients and quadrupole couplings", "method": {"name": "r²SCAN", "program": "our DFT code", "known_error": "In our tests on 74 crystals, 83 quadrupole couplings of various elements lay typically 10% from the measured ones, and within 25% four times in five, though small ones can be far off."}, "notes": ["The gradients are for atoms at rest. Vzz is the tensor's principal value of largest size. A coupling is the size of eQVzz/h, for the isotope's tabulated quadrupole moment Q (Stone, IAEA, INDC(NDS)-0833, 2021).", "Spin–orbit coupling is left out, which can move the gradients at and beside Sb. In our tests it moved some heavy elements' by next to nothing, and Bi's in Bi₂Se₃ by over half.", "Any hyperfine field from the 4f moments of Ho is left out.", "The remaining notes are on the crystal's structure and ground state.", "Ho is calculated as trivalent, with its 4f electrons held in the core, so their moment and levels are left out. Its PAW file is pslibrary's, regenerated with an added f projector that was set by agreement with VASP.", "With spin–orbit coupling a gap in r²SCAN is usually too narrow, so it needn't be nearer the real one than the gap without.", "The ground state's values with spin–orbit coupling are our DFT code's without it, plus the changes that VASP finds in r²SCAN, since our DFT code can't add it with our PAW files that hold 4f electrons in the core."], "caution": "The crystal's structure or ground state is in some doubt; see the notes after the results.", "structure": {"cell": {"a": 9.512}, "sites": [["Ho", "12a", 0.375, 0, 0.25], ["Cu", "12b", 0.875, 0, 0.25], ["Sb", "16c", 0.0788, 0.0788, 0.0788]], "relaxed_in": "r²SCAN", "starting_structure": "a calculated one from the Materials Project"}, "values": {"sites": {"Ho": {"Vzz_1e21_V_per_m2": null}, "Cu": {"Vzz_1e21_V_per_m2": 0.45, "asymmetry": 0.0, "Vzz_axis": "along ⟨100⟩", "isotope": "63Cu", "quadrupole_coupling_size_MHz": 2.42, "highest_NQR_line_MHz": 1.21}, "Sb": {"Vzz_1e21_V_per_m2": -16.6, "asymmetry": 0.0, "isotope": "121Sb", "quadrupole_coupling_size_MHz": 218, "highest_NQR_line_MHz": 65.5}}}, "ground_state": {"method": "r²SCAN", "program": "our DFT code", "energy_above_hull_meV_per_atom": 0, "magnetic_order_without_4f_moments": "none"}, "notes_on_the_results": {"notes": ["In 10²¹ V/m², Vzz comes out as +7.28 (asymmetry 0.00) at Ho. That isn't given as a value, since the 4f electrons are frozen as a round shell, which leaves out their own gradient.", "Among the atoms of Cu, Vzz lies along 3 different directions.", "By Löwdin's projections, Cu's d orbitals hold 9.72 electrons, and dxy + dx²−y² − (dxz + dyz)/2 − dz² is +0.01, with z along the axis of Vzz. These counts move charge from anions to cations, so they compare only between sites with like neighbours, and to about 0.03 electron. A positive imbalance makes Vzz more positive, but uneven p orbitals, which aren't counted, often outweigh it.", "The remaining notes are on the crystal's structure and ground state.", "The ground state's band edges weren't searched for again with spin–orbit coupling, so its gap with that may be too wide.", "Without spin–orbit coupling, a narrow gap in r²SCAN of a compound of Sb, Te, Hg or Tl can be too wide as well as too narrow."]}, "run_times": {"this_property": ["Our DFT code, r²SCAN single point with electric field gradients (20 atoms, 5×5×5 k-mesh): 35 s on 4 vCPUs (AMD EPYC).", "Our DFT code, r²SCAN single point (20 atoms, 5×5×5 k-mesh): 44 s on 4 vCPUs (AMD EPYC).", "Together these used 5.3 vCPU-minutes."]}}